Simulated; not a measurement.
{"what": "Modifying a surface, as before an etch: O replaced by 2 F, on a rearranged form of bare anatase TiO₂(001)", "coverage": "2 exchanges in the cell, which is 1.6 per nm², or 2/9 for each (1×1) cell of the unreconstructed face", "series": "The coverage changes, through 1, 2, 4, 7, 9 and 14 in the cell.", "method": "Plane-wave PAW DFT in our DFT code, with a smooth cutoff centred on 570 eV, a Γ-centred 2×2 mesh, a dipole correction, and Gaussian smearing of 0.02 eV, extrapolated to zero. Slabs and gases were relaxed in r²SCAN+rVV10. RPBE, rev-vdW-DF2 and HSE06 are single points on the r²SCAN+rVV10 structures and lattice, and of those only rev-vdW-DF2 has dispersion. The cell keeps the untreated lattice, so a modified layer can be strained. Energies have no zero-point, thermal or spin–orbit terms, and none is a barrier. Each slab's energy had a search for lower electronic states, spin-polarised ones included (a lighter one in HSE06). Each gas is the lowest of a few shapes, in each functional's own lowest spin, which needn't be the measured ground state.", "starting_surface": "Ti₃₆O₇₂, over 128.3 Å². The slab was cut from the bulk crystal, with 4 trilayers, of which the lowest 2 are held. Its back is bare and relaxed. This slab is the plain cut, which leaves out any reconstruction of the real clean face. An adsorbate can open its strained Ti–O–Ti bridges. All that, and any count in its name, describes the surface as it was first made. A further search with nothing added, on learned potentials and then in DFT, found a rearranged form, which is the start here. Its energy against the first, in eV a cell, is -0.79 in r²SCAN+rVV10, -2.06 in RPBE and -0.95 in rev-vdW-DF2. Back bonds broken: 8 Ti–O. New ones: 3 Ti–O. Atoms other than H, N, O, S and halogens that lie over 1.2 Å from the first places that they best match: 2 Ti (up to 2.6 Å). Its top, from which heights count, lies 1.7 Å above the first form's. A real surface needn't have this form.", "search": "Basin hopping with short anneals, on the learned potentials PET-MAD-XS and PET-MAD-S (1.6), which have no spin, tried 4,916 structures, with the added atoms on the surface, in its bonds and beneath it. The lowest from a search that began on the surface as it was first made was a start and a candidate too. The lowest structures at a neighbouring coverage (after a further search) and with other added elements were also tried here, first on a learned potential. The surface's own atoms could move, but none was added or lost beyond the exchange, which fixes only the net composition. A structure didn't count if a molecule had come off, if two like added atoms had bonded, if one lay among the held atoms, or if it stood over 6 Å above the starting top. DFT calculated 18 of them and relaxed 10, with PET-MAD-S choosing the optimiser's steps. The lowest in this cell needn't be the real surface's form, nor one that it can reach.", "known_errors": "This surface's values haven't been checked against measurements. On elemental metals, r²SCAN+rVV10 overbound 14 measured adatoms by a mean 12% of their bonds (0.41 eV), and RPBE erred by 5%. Against nine measured enthalpies of reactions among main-group gases, the bare electronic energies were off by a mean 2% (0.16 eV) in r²SCAN+rVV10, 8% in RPBE, 5% in rev-vdW-DF2 and 2% in HSE06. Against four of tungsten's fluorides, which also lack spin–orbit coupling, r²SCAN+rVV10 overbound by a mean 7% (0.9 eV). Removal energies haven't been checked against measurements, and aren't etch rates. They can jump by several eV between coverages, with how well the hole heals. Of about 1,600 whose remaining atoms another calculation also reached, a fifth were over 10% lower with the rest in its lowest known form. RPBE's removal energies can be far below the others'. In one test each on Si, TiN and HfO₂, relaxing the slabs in RPBE at its own volume raised them by 1, 5 and 19% (up to 0.65 eV), which closed under a fifth of that difference. A second search, twice as hard and from another seed, ended over 0.05 eV a cell above or below the first in 3 of 78 plain overlayers, and in 33 of 76 rebuilt layers. Those 33 differed by a median 3% of the mean reaction energy (0.04 eV), and four by over 10%. On the same structures and one k-point, VASP differed from our DFT code by a mean 0.7% in both 173 reaction energies (0.01 eV) and 100 removal energies (0.03 eV). Lower structures can still have been missed. A rebuilt layer's shift of levels depends on the structure that its search ended in, which all the methods share. In 76 such layers a second search moved it by a mean 22% (0.24 eV) in r²SCAN+rVV10, and by up to 2 eV, with a change of sign. It moved 78 plain overlayers' shifts by a mean 4%, and seven of those by 0.05 to 0.5 eV.", "lowest_structure_in_r²SCAN+rVV10": "Back bonds broken in the cell, besides those of the atoms that were exchanged: 1. Added atoms that lie beneath a neighbour: 0. Atoms other than H, N, O, S and halogens that lie over 1.2 Å from the starting places that they best match: 1 Ti (up to 2.4 Å). New bonds among the surface's own atoms: 5 Ti–O. A structure with no broken back bond, and no added atom beneath a neighbour, is within 0.01 eV for each added atom, which is too near to rank.", "reaction_energies_eV (negative is downhill)": [{"reaction": "O(surface) + 2 HF(g) → 2 F(surface) + H₂O(g)", "mean_from_the_starting_surface": {"r²SCAN+rVV10": -2.6, "RPBE": -1.67, "rev-vdW-DF2": -2.24, "HSE06": -2.27}, "methods_on_its_sign": "they agree", "mean_from_1_to_2_in_the_cell": {"r²SCAN+rVV10": -1.9, "RPBE": -0.53, "rev-vdW-DF2": -1.49, "HSE06": -1.23}}, {"reaction": "O(surface) + F₂(g) → 2 F(surface) + 1/2 O₂(g)", "mean_from_the_starting_surface": {"r²SCAN+rVV10": -5.74, "RPBE": -4.71, "rev-vdW-DF2": -5.23, "HSE06": -5.47}, "methods_on_its_sign": "they agree"}], "taking_off_an_atom": {"about": "The energy to take one atom of the surface into the gas, alone or with ligands from within 5 Å. PET-MAD-S ranked up to 12 unlike atoms that have enough within that reach, mostly with only their own and the nearest others, and DFT relaxed what the easiest of those left behind. That had no further search, so each value is an upper bound on its reaction's energy in this cell. A lone atom was taken from a modified site. Bonds and moves are net changes, since a like atom can drop into the hole. Only these products were tried.", "from_this_surface": [{"leaves_as": "TiF₄(g)", "its_unpaired_electrons_in_r²SCAN+rVV10": 0, "energy_eV": {"r²SCAN+rVV10": 8.36, "RPBE": 5.13, "rev-vdW-DF2": 7.27, "HSE06": 7.38}, "methods_on_the_sign": "they agree", "bonds_cut": {"Ti–O": 5, "Ti–F": 5}, "net_bonds_gained_by_the_rest": {"Ti–O": -1}, "its_ligands": "It had none of its 4 ligands, and took 4 from other atoms.", "atoms_tried": 1, "largest_move_of_the_rest_Å": 1.83, "with_the_rest_in_its_lowest_known_form": {"about": "Another calculation reached a lower structure of the remaining atoms, by taking TiF₄ off the surface with O replaced by 2 F (2 in the cell), in another structure of that surface. Getting there from this one may take several hops, which weren't calculated.", "energy_eV": {"r²SCAN+rVV10": 6.79, "RPBE": 4.69, "rev-vdW-DF2": 5.96, "HSE06": 6.26}}}]}, "the_modified_layer": {"about": "All in r²SCAN+rVV10, as means over each group. For the surface's own atoms, two numbers are the values before and after the modification. Bonds are judged by distance. A back bond joins two of the starting surface's atoms, other than H and terminal groups, and counts as broken once it's 25% longer or another atom has gone into it. ICOHP (more negative for a stronger covalent bond, and not a bond energy) and the bond order ICOBI come from our DFT code's own, still provisional projection, and compare only between bonds of the same elements. Bader's charges are left out where their basins are in doubt. Löwdin's depend on the projection, and show only trends.", "added_atoms": [{"atoms": "3 F, bonded to 1 Ti", "height_over_those_Å": 1.43, "Bader_charge_e": -0.61, "Löwdin_charge_e": -0.4, "F–Ti": {"length_Å": 1.758, "ICOHP_eV": -6.29, "ICOBI": 0.92}}, {"atoms": "1 F, bonded to 2 Ti", "height_over_those_Å": 1.24, "Bader_charge_e": -0.72, "Löwdin_charge_e": -0.48, "F–Ti": {"length_Å": 2.006, "range_Å": [1.97, 2.05], "ICOHP_eV": -3.12, "ICOBI": 0.39}}], "lowest_and_highest_added_atom_over_the_starting_top_Å": [-0.84, -0.55], "mean_distance_to_the_nearest_like_added_atom_Å": {"F": 3.51}, "the_surface's_atoms": [{"atoms": "5 Ti, bonded to 1 F of the added atoms", "rise_Å": -0.23, "Bader_charge_e": [2.29, 2.33], "change_of_Löwdin_charge_e": 0.03, "back_bonds_an_atom": {"before": 4.6, "kept": 3.6, "broken": 0.2, "lost_in_the_exchange": 0.8, "new": {"O": 0.4}}, "kept_back_bonds": {"to": "O", "length_Å": [1.903, 1.898], "ICOHP_eV": [-4.87, -4.92], "ICOBI": [0.777, 0.769]}}], "broken_back_bonds_in_the_cell": 1}, "levels_eV": {"about": "The edges are the highest filled and lowest empty levels on the mesh, from the vacuum over the top face. The whole slab's are often states of its untreated back, so the upper half's take only levels with a third or more of their weight above about the starting slab's middle, and can jump by 1 eV or more as a level crosses that share. They are a thin slab's, which may be surface states, and aren't the bulk's ionisation energy or electron affinity.", "edges": {"r²SCAN+rVV10": {"before": {"whole_slab": [-7.1, -4.71], "upper_half": [-7.31, -4.43]}, "after": {"whole_slab": [-7.88, -5.5], "upper_half": [-8.37, -5.5]}}, "HSE06": {"before": {"whole_slab": [-7.83, -4.29], "upper_half": [-8.03, -4.0]}, "after": {"whole_slab": [-8.64, -5.12], "upper_half": [-9.14, -5.12]}}}, "rise_of_the_vacuum_level_over_the_held_atoms'_potential": {"r²SCAN+rVV10": 0.78, "RPBE": 0.76, "rev-vdW-DF2": 0.74, "HSE06": 0.82}}, "other_structures": {"others_that_r²SCAN+rVV10_relaxed_to_within_0.01_to_0.2_eV_a_cell": 1, "some_with_other_sites_or_bonds (which needn't be the next lowest)": [{"r²SCAN+rVV10_energy_above_this_one_eV_a_cell": 0.0, "added_atoms": "3 F bonded to 1 Ti; 1 F bonded to 2 Ti. Broken bonds of the surface's own: 0. New ones: 4."}, {"r²SCAN+rVV10_energy_above_this_one_eV_a_cell": 0.36, "added_atoms": "2 F bonded to 1 Ti; 2 F bonded to 2 Ti. Broken bonds of the surface's own: 1. New ones: 4."}]}, "structure": {"about": "Relaxed in r²SCAN+rVV10, in Cartesian Å, and without its 81 deepest atoms.", "cell": [[11.325, 0.0, 0.0], [0.0, 11.325, 0.0], [0.0, 0.0, 28.0]], "added": ["F 8.09 6.12 11.30", "F 3.81 1.30 11.21", "F 3.69 10.01 11.17", "F 11.29 2.70 11.01"], "others": ["O 7.76 8.61 11.00", "O 10.90 8.16 10.92", "Ti 9.23 7.62 10.50", "O 3.83 7.35 10.24", "O 7.58 0.15 10.24", "O 11.26 11.16 10.19", "O 3.82 3.91 10.16", "O 7.61 3.59 10.15", "Ti 3.76 9.02 9.72", "Ti 3.76 2.21 9.71", "Ti 7.44 9.79 9.68", "Ti 0.02 1.57 9.66", "Ti 0.04 9.45 9.66", "Ti 7.50 5.28 9.63", "Ti 7.54 1.85 9.50", "Ti 3.68 5.64 9.49", "O 5.77 5.73 9.30", "O 1.86 9.25 9.29", "O 5.63 9.45 9.28", "O 1.89 1.83 9.28", "O 5.63 1.87 9.23", "O 9.37 9.12 9.22", "O 9.47 1.83 9.21", "O 9.17 6.31 9.18", "O 1.92 5.66 9.17"]}, "beyond_DFT": {"method": "The RPA is exact exchange and the random-phase approximation's correlation on PBEsol's orbitals, in our DFT code, as single points without spin on the r²SCAN+rVV10 structures, and rSE adds renormalised single excitations. The slabs have one shifted k-point, or 2×2 where that needed a large correction, and 10 Å or more of vacuum, and the response a cutoff of 200 eV, with our DFT code's own corrections for the mesh and that cutoff. A 2×2 mesh moved three such energies by at most 2%, and six with large corrections by 1 to 22% (about 0.02 eV at most). 400 eV moved three on Si(100) by about 1%. These values haven't been checked against measurements.", "k_mesh": "1×1", "reaction": "O(surface) + 2 HF(g) → 2 F(surface) + H₂O(g)", "mean_from_the_starting_surface_eV": {"RPA": -2.19, "RPA+rSE": -2.6}, "doubts": ["rSE may overbind on a metal with an empty d shell: against 13 measured adsorptions on TiO₂ it did so by a mean 29% (0.23 eV), where the plain RPA erred by 8%."]}, "run_times": ["r²SCAN+rVV10 relaxation of the starting surface in our DFT code, with other functionals' single points, 2 runs (108 atoms): 575 to 1,186 s each on 16 vCPUs (AMD EPYC, AMD EPYC 9755).", "r²SCAN+rVV10 relaxations of a gas in our DFT code, with other functionals' single points, 5 runs (2 to 5 atoms): 143 to 1,851 s each on 8 vCPUs (AMD EPYC).", "relaxations with the treatment undone, on the learned potential PET-MAD-S (1.6): 269 s on 16 vCPUs (AMD EPYC 9755).", "HSE06 single points in our DFT code, from r²SCAN+rVV10's states, 2 runs (108 to 110 atoms): 47 to 78 s each on one H100.", "basin hopping on the learned potentials PET-MAD-XS and PET-MAD-S (1.6), 5 runs (110 atoms): 1,150 to 1,633 s each on 16 vCPUs (AMD EPYC, Intel Xeon).", "r²SCAN+rVV10 relaxations of a coverage's candidates in our DFT code, with other functionals' single points, 2 runs (110 atoms): 1,058 to 3,503 s each on 16 vCPUs (AMD EPYC 9755).", "relaxations with a learned potential, and not DFT, 5 runs (110 atoms): 2 to 6 s each on one shared H100.", "r²SCAN+rVV10 relaxations of the surfaces that products leave behind, in our DFT code, with other functionals' single points (105 atoms): 1,436 s on 16 vCPUs (AMD EPYC 9755).", "the RPA on PBEsol's orbitals, in our DFT code, 3 runs (3 to 110 atoms): 14 to 49 s each on one H100.", "the RPA on PBEsol's orbitals, in our DFT code (2 atoms): 10 s on one H200."]}